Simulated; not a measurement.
{"formula": "GdScO3", "space_group": "R-3", "property": "band gap", "method": {"name": "HSE06, without phonons or spin–orbit coupling", "program": "dft"}, "notes": ["HSE06's band edges were sought on its k-mesh, at points where the ground state's bands lie at or near their edges, and where its own levels pointed to a narrower gap. So a place that symmetry doesn't fix is usually taken from those bands, and is only rough.", "HSE06 with spin–orbit coupling isn't set up here for magnets.", "Coordinates of k are in the reciprocal axes of the conventional cell.", "The remaining notes are on the crystal's structure and ground state.", "r²SCAN can choose the wrong magnetic order, or give one to a crystal that really has none."], "structure": {"cell": {"a": 5.583, "c": 14.856}, "sites": [["Gd", "6c", 0, 0, 0.1352], ["Sc", "6c", 0, 0, 0.3509], ["O", "18f", 0.0266, 0.3072, 0.2539]], "relaxed_in": "r²SCAN", "starting_structure": "a calculated one from the Open Quantum Materials Database"}, "values": {"band_gap_eV": 5.99, "gap_type": "indirect", "valence_top_at": "near k = (0.03, 0.42, 0.44)", "conduction_bottom_at": "near k = (0.38, 0.23, 0.53)", "least_direct_gap_eV": 6.16, "least_direct_gap_at": "near k = (0.38, 0.23, 0.53)", "band_gap_with_spin_orbit_eV": null}, "ground_state": {"method": "r²SCAN", "program": "dft", "energy_above_hull_meV_per_atom": 73, "band_gap_eV": 4.75, "magnetic_order": "antiferromagnetic"}, "notes_on_the_results": {"notes": ["The remaining notes are on the crystal's structure and ground state.", "The crystal lies 73 meV per atom above another structure of this formula, a measured one (COD 1539552) in space group Pnma."], "on_the_method": {"known_error": "In our tests on crystals other than halides to which it gave 4 to 6 eV, HSE06 missed 14 measured band gaps by 0.4 eV on average, nearly always too narrow, and 28 edges of absorption by as much, either way."}}, "run_times": {"this_property": ["HSE06 single point with band energies (10 atoms, 50 k-points, bands at 5 k-points, spin-polarised): 53 s on 16 vCPUs (AMD EPYC)."]}}